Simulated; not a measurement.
{"formula": "In3Te4", "space_group": "R-3m", "property": "surface energy and work function", "of": {"face": "(1 0 -1 4)", "termination": "half a plane of In, with Te at 0.57 Å beneath it as cut"}, "method": {"name": "r²SCAN+rVV10 on a slab", "program": "dft", "known_error": "In our r²SCAN tests, work functions were 0.2 eV too low on average and up to 0.7 (37 faces of 16 crystals), and five elements' mean surface energies within 21% of measurement; compounds' are untested."}, "notes": ["The surface stress is rough: in our test on one face of a metal, it went from 0.8 to 1.9 N/m with the mesh and the thickness.", "Layers, chains or molecules can stay where the learned potential left them, with forces under the limit, so the outer atoms' moves are unsure.", "The cut leaves half of one plane on each side, and a face that ends in a whole plane can have very different values.", "The cut breaks 11.3 In–Te (2.87 to 3.20 Å) bonds per nm², for the two new faces together.", "The slab is bare and stoichiometric. A learned potential (PET-OMat) chose its cut and starting positions, from which r²SCAN+rVV10 relaxed it. A reconstruction may have been missed, and no other thickness was tried.", "The values leave out spin–orbit coupling."], "caution": "Some of these results are doubtful; see the notes after them.", "structure": {"cell": {"a": 4.279, "c": 41.022}, "sites": [["In", "3a", 0, 0, 0], ["In", "6c", 0, 0, 0.4257], ["Te", "6c", 0, 0, 0.1279], ["Te", "6c", 0, 0, 0.2907]], "relaxed_in": "r²SCAN+rVV10", "starting_structure": "a calculated one from the Materials Project", "slab": {"atoms": 56, "thickness_A": 13.9, "surface_cell": {"a": 8.56, "b": 14.54, "gamma": 90.0}}}, "values": {"surface_energy_J_per_m2": 0.44, "work_function_eV": 4.65, "tensile_surface_stress_averaged_over_directions_N_per_m": 0.5, "outer_atoms_move_out_from_slab_middle_A": {"In": -0.01}}, "ground_state": {"method": "r²SCAN+rVV10", "program": "dft", "energy_above_hull_meV_per_atom": 23, "magnetic_order": "none"}, "notes_on_the_results": {"notes": ["Relaxing moves Te atoms by up to 1.1 Å, so the values are of a face that has rearranged, and may no longer end as it was cut.", "Another cut of this face gives 0.42 J/m²."]}, "run_times": {"this_property": ["The learned potential PET-OMat, first guess at the structure, which DFT may not use (7 atoms): 10 s on 4 vCPUs (Intel Xeon).", "The learned potential PET-OMat, screening and relaxations of candidate slabs, 3 runs (at most 112 atoms): from 73 s (1 face) to 4.3 min (15 faces) on 16 vCPUs (AMD EPYC), summing to 7.2 min.", "r²SCAN+rVV10 relaxation in a fixed cell, 4 runs (cell with vacuum): from 17 s (7 atoms, 81 k-points, 4 steps) to 64 min (56 atoms, 15 k-points, 15 steps) on 16 vCPUs, summing to 1.8 h.", "r²SCAN+rVV10 single point (7 atoms, 169 k-points, cell with vacuum): 21 s on 4 vCPUs (Intel Xeon).", "r²SCAN+rVV10 single point, 7 runs: from 24 s (7 atoms, 845 k-points) to 16 min (56 atoms, 28 k-points, cell with vacuum) on 16 vCPUs, summing to 25 min.", "Together these used 37 vCPU-hours.", "These runs were for 4 cuts of its faces together."]}}